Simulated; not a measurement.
{"formula": "Rb2KBiF6", "space_group": "Fm-3m", "property": "Bader charges", "method": {"name": "r²SCAN, with Bader's analysis of the density", "program": "our DFT code", "known_error": "In our tests on over 100 crystals, our DFT code's and VASP's mean charges of an element differed by 0.01 e in the median, and by about 0.3 e at most, in perchlorates, where our DFT code's match a calculation with all the electrons."}, "notes": ["A Bader charge is not an oxidation state: in a salt it's usually smaller, and in an alloy it also counts how the atoms share the space.", "Our own script averages the atoms' charges, and gives any maximum of the density on a bond between two like atoms of a non-metal or metalloid to those atoms.", "The values leave out spin–orbit coupling.", "The remaining notes are on the crystal's structure and ground state.", "A real form can lie above another if it is made at high pressure or temperature. DFT can also misrank two forms, as r²SCAN puts rutile above anatase, and hcp Co above bcc.", "Without spin–orbit coupling, the gap in r²SCAN of a compound of Pb, Bi or Po can be far wider than the real one, as it is in PbTe and Bi₂Te₃.", "With spin–orbit coupling a gap in r²SCAN is usually too narrow, so it needn't be nearer the real one than the gap without."], "structure": {"cell": {"a": 9.486}, "sites": [["Rb", "8c", 0.25, 0.25, 0.25], ["K", "4a", 0, 0, 0], ["Bi", "4b", 0.5, 0.5, 0.5], ["F", "24e", 0.2633, 0, 0]], "relaxed_in": "r²SCAN", "starting_structure": "a measured one from the Crystallography Open Database"}, "values": {"mean_charges_e": {"Rb": 0.93, "K": 0.88, "Bi": 2.2, "F": -0.82}, "mean_basin_volumes_Å3": {"Rb": 30.6, "K": 17.7, "Bi": 17.0, "F": 19.4}}, "ground_state": {"method": "r²SCAN", "program": "our DFT code", "energy_above_hull_meV_per_atom": 50, "magnetic_order": "none"}, "notes_on_the_results": {"notes": ["The remaining notes are on the crystal's structure and ground state.", "Another structure of this formula, one from Alexandria in space group P2_1/c, lies 43 meV per atom below the crystal."]}, "run_times": {"this_property": ["Our DFT code, r²SCAN single point with Bader charges (10 atoms, 6×6×6 k-mesh): 7 s on 4 vCPUs (AMD EPYC)."]}}